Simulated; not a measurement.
{"formula": "KCrUO6", "space_group": "P2_1/c", "property": "magnetic ground state among collinear orders", "method": {"name": "r²SCAN+U (U = 1 eV on Cr and 1 eV on uranium)", "program": "dft", "known_error": "On oxides and halides with a U in our tests, it told rightly whether a magnet has a net moment or is an antiferromagnet in 158 of 184, missed measured ordered moments by 0.3 μB on average, and gave an order to 10 of 11 that really have none."}, "notes": ["The moments are spins alone, and a site's is that within a sphere whose radius is about 0.4 of its atom's shortest bond.", "A label such as O1 counts that element's sites, in the structure's order.", "The values with spin–orbit coupling rest on a further run, with no atom moved and the spins started along c. All the others leave it out.", "In our tests on oxides, the gap in r²SCAN with a U missed measured ones by 0.5 eV on average, and was about as often too wide as too narrow.", "With spin–orbit coupling a gap in r²SCAN+U is usually too narrow, so it needn't be nearer the real one than the gap without."], "caution": "Some of these results are doubtful; see the notes after them.", "values": {"magnetic_order": "antiferromagnetic", "kind_of_order_is_decided_in_this_method": true, "net_moment_μB_per_formula_unit": 0.0, "site_moments_μB": {"Cr": [0.8, -0.8], "O1": [0.12, -0.12]}, "with_spin_orbit": {"sizes_of_spin_moments_μB": {"Cr": 0.8}}, "without_it_on_the_same_k_points": {"sizes_of_spin_moments_μB": {"Cr": 0.8}}, "list_of_orders": [{"order": "spins opposed in none of the Cr–Cr pairs at 2.92 Å, all at 5.54 Å and all at 5.87 Å", "energy_meV_per_magnetic_atom": -1.8}, {"order": "the ground state's order (spins opposed in none of the Cr–Cr pairs at 2.92 Å, all at 5.54 Å and none at 5.87 Å)", "energy_meV_per_magnetic_atom": -1.8}, {"order": "spins opposed in none of the Cr–Cr pairs at 2.92 Å, half at 5.54 Å and all at 5.87 Å", "energy_meV_per_magnetic_atom": -0.4}, {"order": "spins opposed in none of the Cr–Cr pairs at 2.92 Å, half at 5.54 Å and none at 5.87 Å", "energy_meV_per_magnetic_atom": -0.4}, {"order": "parallel spins", "energy_meV_per_magnetic_atom": 0}, {"order": "spins opposed in all of the Cr–Cr pairs at 2.92 Å, none at 5.54 Å and all at 5.87 Å", "energy_meV_per_magnetic_atom": 9.4}]}, "structure": {"cell": {"a": 6.632, "b": 8.313, "c": 10.479, "beta": 103.58}, "sites": [["K", "4e", 0.037, 0.2235, 0.3438], ["Cr", "4e", 0.378, 0.642, 0.9478], ["U", "4e", 0.4852, 0.0207, 0.1776], ["O", "4e", 0.1403, 0.6295, 0.9461], ["O", "4e", 0.2117, 0.0667, 0.1292], ["O", "4e", 0.2412, 0.0251, 0.768], ["O", "4e", 0.4078, 0.709, 0.7876], ["O", "4e", 0.4543, 0.0624, 0.3968], ["O", "4e", 0.4658, 0.6587, 0.5074]], "relaxed_in": "r²SCAN+U (U = 1 eV on Cr and 1 eV on uranium)", "starting_structure": "a measured one from the Crystallography Open Database"}, "ground_state": {"method": "r²SCAN+U", "program": "dft", "energy_above_hull_meV_per_atom": 0}, "notes_on_the_results": {"notes": ["By their coarse meshes of k-points, the list's energies can be several meV off.", "Spins are parallel out to 2.92 Å, and opposed in all of the Cr–Cr pairs at 5.54 Å and in none at 5.87 Å. The spins form (010) layers 1.8 to 2.4 Å apart, two up and two down.", "This is the lowest state found from 14 collinear starts. The list's distances and energies, per Cr, are from rougher runs with fewer k-points, on the structure relaxed from parallel spins. With the full k-points, and relaxed only where that promised a gain, this state lies 1.8 meV per Cr below parallel spins. Relaxing this order promised next to no gain, so its structure is the one to which the parallel start relaxed. The list leaves out further states, from 0.0 up.", "The electrons with a U may settle in several states, and this is the lowest that a search found in this cell.", "The ground state's band edges weren't searched for again with spin–orbit coupling, so its gap with that may be too wide."]}}